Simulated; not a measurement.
{"formula": "Hf2N2S", "space_group": "Immm", "property": "infrared spectrum", "method": {"name": "r²SCAN, from the harmonic vibrations at Γ and the Born charges", "program": "dft", "known_error": "In our tests of r²SCAN on 200 measured infrared and Raman lines of 41 crystals, half of the frequencies were within 1.6% and nine in ten within 7%, soft ones worst, but no intensity was compared with a measurement."}, "notes": ["By symmetry, the optical modes are 2Ag + 2B2g + 2B3g, seen in Raman spectra alone; and 2B1u + 2B2u + 2B3u, seen in infrared spectra alone.", "Only a few kinds of bond are examined in naming a mode's motion, so it may also stretch others.", "The lines are at their harmonic, transverse frequencies. Stability away from Γ wasn't calculated. Intensities are areas, averaged over directions and for a mole of the formula as it's written. A relative one has the largest as 100, and is null where symmetry forbids the line. Brackets give the direction of the field that is absorbed. Only the main shares of the kinetic energy are given.", "The values leave out spin–orbit coupling.", "The remaining notes are on the crystal's structure and ground state.", "A real form can lie above another if it is made at high pressure or temperature. DFT can also misrank two forms, as r²SCAN puts rutile above anatase, and hcp Co above bcc.", "The gap in r²SCAN is typically 20 to 30% too narrow, by our tests."], "caution": "The crystal's structure or ground state is in some doubt; see the notes after the results.", "structure": {"cell": {"a": 3.504, "b": 4.13, "c": 11.454}, "sites": [["Hf", "4i", 0, 0, 0.174], ["N", "4j", 0.5, 0, 0.2786], ["S", "2b", 0, 0.5, 0.5]], "relaxed_in": "r²SCAN", "starting_structure": "a calculated one from the Materials Project"}, "values": {"infrared_active_lines": 6, "strongest_line_cm-1": 426, "its_intensity_km_per_mol": 3830, "total_intensity_km_per_mol": 8821, "highest_polar_longitudinal_frequency_cm-1": 725, "lines": [{"frequency_cm-1": 103, "symmetry": "B2u (∥ b)", "relative_intensity": 0, "raman_active": false, "kinetic_energy": "S 92%"}, {"frequency_cm-1": 131, "symmetry": "B2g", "relative_intensity": null, "raman_active": true, "kinetic_energy": "Hf 100%"}, {"frequency_cm-1": 149, "symmetry": "B3g", "relative_intensity": null, "raman_active": true, "kinetic_energy": "Hf 100%"}, {"frequency_cm-1": 174, "symmetry": "B3u (∥ a)", "relative_intensity": 36, "raman_active": false, "kinetic_energy": "S 85%"}, {"frequency_cm-1": 208, "symmetry": "Ag", "relative_intensity": null, "raman_active": true, "kinetic_energy": "Hf 100%"}, {"frequency_cm-1": 314, "symmetry": "B1u (∥ c)", "relative_intensity": 17, "raman_active": false, "kinetic_energy": "S 85%"}, {"frequency_cm-1": 407, "symmetry": "B3u (∥ a)", "relative_intensity": 62, "raman_active": false, "kinetic_energy": "N 89%", "motion": "stretches Hf–N"}, {"frequency_cm-1": 426, "symmetry": "B2u (∥ b)", "relative_intensity": 100, "raman_active": false, "kinetic_energy": "N 93%", "motion": "stretches Hf–N"}, {"frequency_cm-1": 466, "symmetry": "Ag", "relative_intensity": null, "raman_active": true, "kinetic_energy": "N 100%"}, {"frequency_cm-1": 561, "symmetry": "B1u (∥ c)", "relative_intensity": 14, "raman_active": false, "kinetic_energy": "N 90%"}, {"frequency_cm-1": 630, "symmetry": "B2g", "relative_intensity": null, "raman_active": true, "kinetic_energy": "N 100%", "motion": "stretches Hf–N"}, {"frequency_cm-1": 680, "symmetry": "B3g", "relative_intensity": null, "raman_active": true, "kinetic_energy": "N 100%", "motion": "stretches Hf–N"}]}, "ground_state": {"method": "r²SCAN", "program": "dft", "energy_above_hull_meV_per_atom": 44, "magnetic_order": "none"}, "notes_on_the_results": {"notes": ["The Born charges, as means over directions and each element's atoms, are 5.23 for Hf, −3.95 for N and −2.57 for S. A line's dipole needn't follow from the mean Born charges, since their principal values run from 3.88 to 6.44 for Hf, from −5.04 to −2.28 for N and from −3.81 to −0.69 for S.", "The remaining notes are on the crystal's structure and ground state.", "The crystal lies 44 meV per atom above another structure of this formula, one built by analogy with a form of Zr₂N₂S, in space group P6_3/mmc."]}, "run_times": {"this_property": ["r²SCAN DFPT Γ-point phonons, permittivity and Born charges with their ground state (5 atoms, 200 k-points, further k-points of its own for the field's response): 25 s on 16 vCPUs (AMD EPYC)."]}}